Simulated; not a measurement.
{"material": "A free film of rutile (P4₂/mnm) SnO2 with (001) faces, 11 layers of cations thick, at its crystal's own lattice, bare", "series": ["A free film of rutile (P4₂/mnm) SnO2 with (001) faces, at its crystal's own lattice, bare. What changes is the thickness."], "method": "Plane-wave PAW DFT in VASP 6.6.1, with static nuclei and a 600 eV cutoff, on a neutral periodic film of Sn11O22 with 14 Å of vacuum and a dipole correction. It was cut from the crystal's r²SCAN+rVV10 structure (indexed on a cell of 4.748, 4.748 and 3.201 Å at 90.0°, 90.0° and 90.0°), with a face of 4.748 × 4.748 Å at 90.0°. Energies are on a 2×4 k-mesh that is shifted off Γ. Levels are on a 4×4 one with Γ, which can miss a band's edge, and so are HSE06's energies, as differences from r²SCAN+rVV10's. One-shot HSE06 is HSE06's energy and levels on r²SCAN+rVV10's orbitals, without self-consistency. There is no vibrational energy, substrate or electrode. The learned potential PET-MAD, with an electrostatic term of ours, relaxed 143 arrangements of a face on 1 cut between the layers of cations, with the inside held, and then 10 whole films. With its steps, r²SCAN+rVV10 relaxed 1 structure. No larger cell was searched, and no other phase unless the film fell into it. Every atom was free, with no symmetry. The other functionals' values are single points on that structure and on its crystal's. By our own marks, a film keeps its phase if at most a twentieth of its middle layers' bonds break, as few are new, and as vectors they lie within 0.35 Å of the crystal's on average. A bond that moves by over 1.2 Å counts as broken.", "known_errors": ["r²SCAN+rVV10's bare surface energies, as means over Wulff shapes, against 17 measured on oxides, nearly all by calorimetry on powders: 28% off on average (our mark is 25%), and 7 are too large in size; the changes between them are 79% off (mark 50%), and 37 of 49 go the right way. This missed our marks. The measurements disagree too: monoclinic ZrO2 has 3.45 J/m² by its heat of solution (Radha et al., 2009), and 1.93 by that of adsorbing water (Drazin and Castro, 2015).", "r²SCAN+rVV10's shifts of the outer atoms, against 18 from diffraction on TiO2, Al2O3, MgO and ZnO: 64% off on average (our mark is 40%), and 12 are too large in size; 16 of 18 have the right sign. This missed our marks.", "The crystals' ionisation energies in HSE06, one-shot or self-consistent, against 9 from photoemission on oxides and GaN: 7% off on average (our mark is 10%), and 3 are too large in size; the changes between them are 71% off (mark 50%), and 24 of 27 go the right way. This missed our marks.", "A search with twice the effort, from another seed, found a lower form, by over 0.02 J/m², in 0 of 40 bare films that keep their phase. The largest gain was 0.00 J/m², or 0% of their mean surface energy.", "The records give the forms so found, but a film with no such start may have missed as much.", "In PBEsol, Quantum ESPRESSO's energies for each area differ from VASP's by 1.1% on average, in 82 of our bare films.", "On average over the 16 of our bare SnO2 films that had both, one-shot HSE06 differs from self-consistent HSE06 by 1.1% in the energy for each area, +0.05 eV (+0.6%) in the ionisation energy and +0.01 eV (+0.5%) in the gap."], "thickness_at_the_crystal's_density_nm": 1.76, "r²SCAN+rVV10_phase": "Of the 30 bonds that its middle has as cut, it has broken 0, and it has made 0 new. As vectors they lie 0.02 Å from the crystal's. The coordination there is 6.0. So it keeps its phase.", "energies": {"about": "The film's energy over that of its crystal, for the area of its two faces, so it's their mean.", "surface_energy_J_per_m2": {"r²SCAN+rVV10": 2.354, "r²SCAN": 2.145, "PBEsol": 1.987, "LDA": 2.244, "one-shot HSE06": 2.059, "spread_as_percent_of_the_main_value": 16}, "the_compound's_usual_phase": "rutile (P4₂/mnm)", "the_film's_energy_over_that_phase's_crystal_meV_per_cation": {"r²SCAN+rVV10": 602.2, "r²SCAN": 548.8, "PBEsol": 508.4, "LDA": 574.2, "one-shot HSE06": 526.6}}, "r²SCAN+rVV10_stress": {"about": "The film's stress beyond its crystal's, as the mean of its two faces. It's positive where a face would shrink, and x is along the cell's first axis.", "surface_stress_N_per_m": {"xx": 2.76, "yy": 2.75, "xy": 4.33}}, "levels_eV": {"the_top's_vacuum_over_the_bottom's": {"r²SCAN+rVV10": 0.0, "r²SCAN": 0.0, "PBEsol": 0.0, "LDA": 0.0}, "about_the_edges": "Against the vacuum beside each face. The film's own edges are its last filled and first empty levels, wherever in the film they lie. The crystal's edges are those of the bulk, placed by the mean potential at the middle layers' cations, so they leave out surface states and confinement.", "the_film's_own_edges": {"r²SCAN+rVV10": {"top": {"ionisation_energy": 6.64, "electron_affinity": 5.46}, "bottom": {"ionisation_energy": 6.64, "electron_affinity": 5.46}, "gap": 1.19}, "one-shot HSE06": {"top": {"ionisation_energy": 7.52, "electron_affinity": 5.21}, "bottom": {"ionisation_energy": 7.52, "electron_affinity": 5.21}, "gap": 2.31}}, "the_crystal's_edges": {"r²SCAN+rVV10": {"top": {"ionisation_energy": 6.6, "electron_affinity": 4.83}, "bottom": {"ionisation_energy": 6.6, "electron_affinity": 4.83}, "gap": 1.78}, "one-shot HSE06": {"top": {"ionisation_energy": 7.48, "electron_affinity": 4.61}, "bottom": {"ionisation_energy": 7.48, "electron_affinity": 4.61}, "gap": 2.87}}}, "r²SCAN+rVV10_structure": {"about": "Coordinations are Hoppe's effective ones, with their weighted bond lengths. An anion's charge is Bader's, with its hydrogens'. A face's anions are those down to 1.2 Å under its outer layer of cations.", "space_group_within_0.05_A": "Cmmm", "its_cut_leaves_two_like_faces": true, "the_crystal": {"coordination": 6.0, "bond_A": 2.061, "bader_charge_e": 2.6, "anions": ["4 O on 3 cations at 2.06 Å, -1.30 e"]}, "layers_of_cations_from_the_top": {"coordination": [4.0, 5.9, 6.0, 6.0, 6.0, 6.0, 6.0, 6.0, 6.0, 5.9, 4.0], "bond_A": [1.976, 2.087, 2.058, 2.067, 2.058, 2.065, 2.058, 2.067, 2.058, 2.087, 1.976], "bader_charge_e": [2.35, 2.58, 2.6, 2.59, 2.6, 2.6, 2.6, 2.59, 2.6, 2.58, 2.35]}, "spacings_between_them_A": [1.278, 1.799, 1.502, 1.653, 1.587, 1.587, 1.653, 1.501, 1.799, 1.278], "their_changes_from_the_crystal's_percent": [-20.2, 12.4, -6.2, 3.3, -0.8, -0.8, 3.3, -6.2, 12.4, -20.2], "each_face's_anions_and_any_foreign_ones_inside": {"top": ["2 O on 2 cations at 2.04 Å, -1.17 e"], "bottom": ["2 O on 2 cations at 2.04 Å, -1.17 e"]}, "cell_A": [[4.748, 0.0, 0.0], [0.0, 4.748, 0.0], [0.0, 0.0, 30.2]], "fractional_positions": {"O": "0.2920 0.2898 0.7686; 0.7161 0.7138 0.7686; 0.8040 0.2017 0.7099; 0.2037 0.8019 0.7099; 0.3096 0.3075 0.6605; 0.6977 0.6957 0.6605; 0.8086 0.1965 0.6054; 0.1985 0.8066 0.6054; 0.3096 0.3075 0.5534; 0.6971 0.6951 0.5534; 0.1978 0.8067 0.5000; 0.8087 0.1959 0.5000; 0.3094 0.3072 0.4466; 0.6969 0.6948 0.4466; 0.1981 0.8060 0.3946; 0.8082 0.1960 0.3946; 0.3091 0.3067 0.3395; 0.6971 0.6949 0.3395; 0.2029 0.8008 0.2901; 0.8033 0.2006 0.2901; 0.7152 0.7126 0.2314; 0.2912 0.2886 0.2314", "Sn": "0.0040 0.0018 0.7589; 0.5038 0.5017 0.7166; 0.0036 0.0016 0.6570; 0.5034 0.5015 0.6073; 0.0033 0.0013 0.5526; 0.5031 0.5012 0.5000; 0.0031 0.0010 0.4474; 0.5030 0.5009 0.3927; 0.0030 0.0008 0.3430; 0.5031 0.5007 0.2834; 0.0031 0.0007 0.2411"}}, "run_times": ["a crystal's r²SCAN+rVV10 relaxation in VASP, with steps from PET-MAD (6 atoms): 398 s on 16 vCPUs (AMD EPYC).", "a search of the faces with the learned potential PET-MAD, 2 runs (33 atoms): 84 to 190 s each on 16 vCPUs (AMD EPYC).", "a film's r²SCAN+rVV10 relaxation in VASP, with steps from PET-MAD (33 atoms): 1,347 s on 16 vCPUs (Intel Xeon).", "a film's single points in VASP, in r²SCAN+rVV10, r²SCAN, PBEsol and the LDA, with Bader's charges by critic2 (33 atoms): 792 s on 16 vCPUs (Intel Xeon).", "a film's one-shot HSE06 single point in VASP, after one in r²SCAN+rVV10 (33 atoms): 1,379 s on 16 vCPUs (AMD EPYC).", "a crystal's single points in VASP, in r²SCAN+rVV10, r²SCAN, PBEsol and the LDA, with Bader's charges by critic2 (6 atoms): 355 s on 8 vCPUs (AMD EPYC).", "a crystal's one-shot HSE06 single point in VASP, after one in r²SCAN+rVV10 (6 atoms): 417 s on 8 vCPUs (AMD EPYC).", "a crystal's single points in VASP, in r²SCAN+rVV10, r²SCAN, PBEsol and the LDA, with Bader's charges by critic2 (6 atoms): 265 s on 16 vCPUs (Intel Xeon).", "a crystal's one-shot HSE06 single point in VASP, after one in r²SCAN+rVV10 (6 atoms): 343 s on 16 vCPUs (AMD EPYC)."]}